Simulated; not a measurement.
{"formula": "CaYZn2Al2", "space_group": "P-3m1", "property": "relaxed structure and formation energy", "method": {"name": "r²SCAN", "program": "dft", "known_error": "On alloys and other crystals with few anions or none in our tests, it missed measured formation enthalpies by 0.05 eV per atom and volumes by 1.5% on average. Its competing phases and elements may have used any of our builds. Put on one zero, their energies agreed within 0.13 meV per atom in nine of ten, but about one magnetic run in fifty ended in another state."}, "notes": ["A learned potential took the relaxation's first steps, and DFT finished it. No distortion of lower symmetry was looked for, except any that an order of spins or orbitals brings, so the crystal may be unstable against one.", "The hull is built from a list of measured and predicted phases of these elements, in the same method. Most of those were relaxed by a learned potential and then loosely by DFT, which in a few left the potential's cell as it was.", "In our tests the cohesive energies of 22 transition metals missed by 0.4 eV per atom on average, and a compound carries its elements' errors in proportion.", "The states at the Fermi level are averaged over about 0.1 eV.", "Our list of phases has no other structure of this formula, so none was compared."], "values": {"formation_energy_eV_per_atom": -0.425, "energy_above_hull_meV_per_atom": 24, "cohesive_energy_eV_per_atom": 3.15, "band_gap_eV": 0.0, "states_at_fermi_level_per_eV_per_atom": 0.4, "unenhanced_sommerfeld_coefficient_mJ_per_K2_per_mol_of_atoms": 0.95, "density_g_per_cm3": 4.04, "volume_Å3_per_atom": 21.52, "magnetic_order": "none", "dimensions_of_bonding": 3, "is_polar": false, "nearest_neighbours_Å": {"Zn–Al": 2.6, "Y–Zn": 3.05, "Ca–Al": 3.31}, "neighbours": {"Ca": "6 Al at 3.31 Å, 6 Zn at 3.33 Å and 2 Y at 3.68 Å", "Y": "6 Zn at 3.05 Å, 6 Al at 3.06 Å and 2 Ca at 3.68 Å", "Zn": "4 Al (3 at 2.60 and 1 at 3.23 Å), 3 Y at 3.05 Å and 3 Ca at 3.33 Å", "Al": "4 Zn (3 at 2.60 and 1 at 3.23 Å), 3 Y at 3.06 Å and 3 Ca at 3.31 Å"}, "lowest_mixture_of_other_formulas": [{"formula": "YAl2", "space_group": "Fd-3m", "share_of_atoms": 0.5, "formation_energy_eV_per_atom": -0.581, "structure_is_from": "the Materials Project"}, {"formula": "CaZn2", "space_group": "Imma", "share_of_atoms": 0.5, "formation_energy_eV_per_atom": -0.318, "structure_is_from": "the Materials Project"}], "energy_above_that_mixture_meV_per_atom": 24}, "structure": {"cell": {"a": 4.499, "c": 7.366}, "sites": [["Ca", "1a", 0, 0, 0], ["Y", "1b", 0, 0, 0.5], ["Zn", "2d", "1/3", "2/3", 0.2823], ["Al", "2d", "1/3", "2/3", 0.7206]], "relaxed_in": "r²SCAN", "before_relaxation": {"source": "a calculated one from the Alexandria database", "space_group": "P-3m1", "cell": {"a": 4.544, "c": 7.298}, "sites": [["Ca", "1a", 0, 0, 0], ["Y", "1b", 0, 0, 0.5], ["Zn", "2d", "1/3", "2/3", 0.2801], ["Al", "2d", "1/3", "2/3", 0.7212]]}}, "notes_on_the_results": {"notes": ["The formation energy is relative to fcc Ca, hcp Y (ferromagnetic in r²SCAN, unlike the real metal; the moments lower that metal by about 40 meV per Y atom), hcp Zn and fcc Al.", "No lower state came from starting with parallel spins."]}, "run_times": {"relaxation_and_ground_state": ["The learned potential PET-MAD, first guess at the structure, which DFT may not use (6 atoms): 9 s on 4 vCPUs (Intel Xeon).", "r²SCAN single point, 5 runs (6 atoms): from 7 s (288 k-points, light settings) to 12 s (847 k-points) on 4 vCPUs (AMD EPYC), summing to 49 s.", "r²SCAN relaxation (6 atoms, 375 k-points, 5 steps): 14 s on 4 vCPUs (AMD EPYC).", "r²SCAN relaxation (6 atoms, 847 k-points, 5 steps): 10 s on 16 vCPUs (AMD EPYC).", "r²SCAN single point with band energies (6 atoms, 450 k-points, bands at 202 k-points): 15 s on 4 vCPUs (AMD EPYC).", "Together these used 8.5 vCPU-minutes."]}}